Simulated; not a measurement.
{"formula": "ErAg2In", "space_group": "Fm-3m", "property": "Bader charges", "method": {"name": "r²SCAN, with Bader's analysis of the density", "program": "our DFT code", "known_error": "In our tests on ten compounds of lanthanides with 4f in the core, our DFT code's charge on the lanthanide was 0.03 to 0.08 e higher than VASP's, and no other element's differed by more."}, "notes": ["A Bader charge is not an oxidation state: in a salt it's usually smaller, and in an alloy it also counts how the atoms share the space.", "Our own script averages the atoms' charges, and gives any maximum of the density on a bond between two like atoms of a non-metal or metalloid to those atoms.", "Electrons between the atoms, as in an electride, count as an atom's unless the density has a maximum there.", "The remaining notes are on the crystal's structure and ground state.", "Er is calculated as trivalent, with its 4f electrons held in the core, so their moment and levels are left out. Its PAW file is pslibrary's, regenerated with an added f projector that was set by agreement with VASP."], "values": {"mean_charges_e": {"Er": 1.58, "Ag": -0.75, "In": -0.08}, "mean_basin_volumes_Å3": {"Er": 15.9, "Ag": 22.0, "In": 21.9}}, "structure": {"cell": {"a": 6.894}, "sites": [["Er", "4a", 0, 0, 0], ["Ag", "8c", 0.25, 0.25, 0.25], ["In", "4b", 0.5, 0.5, 0.5]], "relaxed_in": "r²SCAN", "starting_structure": "a measured one from the Crystallography Open Database"}, "ground_state": {"method": "r²SCAN", "program": "our DFT code", "energy_above_hull_meV_per_atom": 0, "magnetic_order_without_4f_moments": "none"}, "run_times": {"this_property": ["Our DFT code, r²SCAN single point with Bader charges (4 atoms, 14×14×14 k-mesh): 11 s on 4 vCPUs (AMD EPYC)."]}}